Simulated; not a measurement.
{"formula": "FeCo2", "space_group": "P2/m", "property": "plasma frequency and Fermi velocity", "method": {"name": "r²SCAN", "program": "The DFT code and BoltzTraP2 26.3.1", "known_error": "In our tests on 28 metals, its plasma frequencies missed the measured ones by 13% in the median and were mostly too high, most of all in the magnets Fe and FeSn, at 1.7 and 2.6 times the measured."}, "notes": ["BoltzTraP2 interpolated the bands from 2196 irreducible k-points. The sums over the Fermi surface are at 300 K, without spin–orbit coupling. The plasma frequency is Drude's, unscreened. All electrons are taken to have one mean free path λ, which isn't calculated. Correlations that make electrons heavier are left out.", "These are the figures of the magnetic order that is given, and can change much with that order.", "The remaining notes are on the crystal's structure and ground state.", "r²SCAN puts the magnetic metals Cr, Fe and Co too low in energy beside many of their compounds, so one that has been made can seem unstable, most of all where that element is among its competing phases.", "r²SCAN can give a metal moments that are too large, or that the real one lacks, and can choose the wrong order."], "caution": "The crystal's structure or ground state is in some doubt; see the notes after the results.", "structure": {"cell": {"a": 2.446, "b": 3.986, "c": 6.915, "beta": 89.86}, "sites": [["Fe", "2m", 0.331, 0, 0.3314], ["Co", "1a", 0, 0, 0], ["Co", "1f", 0, 0.5, 0.5], ["Co", "2n", 0.3396, 0.5, 0.8342]], "relaxed_in": "r²SCAN", "starting_structure": "a calculated one from the Alexandria database"}, "values": {"plasma_frequency_eV": 7.12, "rms_fermi_velocity_1e5_m_per_s": 5.59, "resistivity_times_mean_free_path_1e-16_ohm_m2": 7.49, "lowest_plasma_frequency_eV": 6.93, "highest_plasma_frequency_eV": 7.42, "resistivity_times_mean_free_path_along_best_axis_1e-16_ohm_m2": 6.56, "resistivity_times_mean_free_path_along_worst_axis_1e-16_ohm_m2": 8.26, "spin_polarisation_of_current_percent": 68}, "ground_state": {"method": "r²SCAN", "program": "dft", "energy_above_hull_meV_per_atom": 58, "magnetic_order": "ferromagnetic"}, "notes_on_the_results": {"notes": ["The plasma frequency is 7.42 eV along a, 7.00 along c and 6.93 along b, with a root mean square of 7.12.", "The resistivity times λ is 6.56 × 10⁻¹⁶ Ω m² at 6° from a, 7.87 at 6° from the normal to the ab plane and 8.26 along b, with a harmonic mean of 7.49.", "The mean plasma frequency is 6.54 eV for the majority spin and 2.83 eV for the minority spin, which add in squares. In these sums the two spins have 0.13 and 0.57 states per eV and atom, with root-mean-square velocities of 11.8 and 2.46 × 10⁵ m/s. With one relaxation time, the current's spin polarisation is 68%, in favour of the majority spin.", "The remaining notes are on the crystal's structure and ground state.", "Another structure of this formula, one from Alexandria in space group P4/mmm, lies 46 meV per atom below the crystal."]}, "run_times": {"this_property": ["r²SCAN single point with band energies, 9 runs (6 atoms, 1,260 k-points, spin-polarised): from 11 s (bands at 549 k-points) to 40 s (bands at 413 k-points) on 16 vCPUs, summing to 4.1 min.", "BoltzTraP2, band interpolation and Boltzmann transport, 3 runs (6 atoms, 14 bands): from 22 s (297 irreducible k-points) to 45 s (2,196 irreducible k-points) on 4 vCPUs (AMD EPYC), summing to 89 s.", "Together these used 71 vCPU-minutes."]}}